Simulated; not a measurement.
{"formula": "MgHg2", "space_group": "I4/mmm", "property": "surface energy and work function", "of": {"face": "(0 0 1)", "termination": "Hg, with Mg at 1.46 Å beneath it as cut"}, "method": {"name": "r²SCAN on a slab", "program": "dft", "known_error": "In our r²SCAN tests, work functions were 0.2 eV too low on average and up to 0.7 (37 faces of 16 crystals), and five elements' mean surface energies within 21% of measurement; compounds' are untested."}, "notes": ["The surface stress is rough: in our test on one face of a metal, it went from 0.8 to 1.9 N/m with the mesh and the thickness.", "The cut breaks 26.8 Hg–Hg (3.09 Å) and 13.4 Mg–Hg (2.90 Å) bonds per nm², for the two new faces together.", "The slab is bare and stoichiometric. A learned potential (PET-OMat) chose its cut and starting positions, from which r²SCAN relaxed it. A reconstruction may have been missed, and no other thickness was tried.", "The values leave out spin–orbit coupling."], "values": {"surface_energy_J_per_m2": 0.81, "work_function_eV": 4.35, "tensile_surface_stress_averaged_over_directions_N_per_m": 2.3, "outer_atoms_move_out_from_slab_middle_A": {"Hg": 0.33}}, "structure": {"cell": {"a": 3.866, "c": 8.725}, "sites": [["Mg", "2a", 0, 0, 0], ["Hg", "4e", 0, 0, 0.3329]], "relaxed_in": "r²SCAN", "starting_structure": "a measured one from the Crystallography Open Database", "slab": {"atoms": 12, "thickness_A": 17.4, "surface_cell": {"a": 3.87, "b": 3.87, "gamma": 90.0}}}, "ground_state": {"method": "r²SCAN", "program": "dft", "energy_above_hull_meV_per_atom": 19, "magnetic_order": "none"}, "run_times": {"this_property": ["The learned potential PET-OMat, first guess at the structure, which DFT may not use (3 atoms): 8 s on 4 vCPUs (AMD EPYC).", "The learned potential PET-OMat, screening and relaxations of candidate slabs, 3 runs (at most 112 atoms): from 35 s (1 face) to 3.5 min (13 faces) on 16 vCPUs (AMD EPYC), summing to 4.8 min.", "r²SCAN relaxation in a fixed cell, 3 runs (cell with vacuum): from 14 s (18 atoms, 49 k-points, 4 steps) to 18 s (12 atoms, 100 k-points, 5 steps) on 16 vCPUs (AMD EPYC), summing to 47 s.", "r²SCAN single point, 2 runs (cell with vacuum): 13 s (18 atoms, 121 k-points) and 20 s (12 atoms, 196 k-points) on 16 vCPUs (AMD EPYC).", "r²SCAN single point, 4 runs: from 24 s (3 atoms, 2,940 k-points) to 29 s (3 atoms, 3,724 k-points) on 4 vCPUs (AMD EPYC), summing to 1.7 min.", "Together these used 1.7 vCPU-hours.", "These runs were for 3 cuts of its faces together."]}}